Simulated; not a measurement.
{"title": "Ru dissolved in NbC", "series": ["Guests in NbC, between the sites", "Guests in NbC, on the C site", "Guests in NbC, on the Nb site", "Ru in conducting carbides, between the sites", "Ru in conducting carbides, on a metal's site", "Ru in conducting carbides, on a non-metal's site"], "method": "Plane-wave PAW DFT in our DFT code, in a neutral periodic cell of the ideal crystal, of fixed size, at 0 K, with no zero-point energy or spin–orbit coupling. The learned potential PET-OMat-S 1.0 proposed starting structures, and gives none of the values. r²SCAN relaxed them with quicker settings: a 2×2×2 k-mesh, a smearing of 0.2 eV, coarser grids, larger cores for a host's late metals, and plane waves that fade out around 390 eV. r²SCAN's energies are single points at those structures, on a 5×5×5 mesh (interpolated from a coarser one) with that cutoff at 450 eV and a search for lower electronic and magnetic states, and are extrapolated from a smearing of 0.1 eV to none. PBEsol, RPBE and optB86b-vdW gave single points on the coarse mesh, with spin only where r²SCAN has moments and with those structures stretched to each one's own lattice, and take r²SCAN's correction for the mesh.", "definitions": "A solution energy is that of putting one guest atom in the crystal, and is positive where that costs energy. The guest comes from hexagonal close-packed Ru. A removed host atom goes to a reservoir at either of two limits. Each is where the host meets that pure element (body-centred cubic Nb; diamond) or, if that comes first, where the other element's vacancies cost nothing. Each method has its own limits, which are named as in r²SCAN. These are outer bounds, which ignore antisites, the host's other compounds and any that the guest would form. A relaxation volume is by how much the defect would swell a free crystal, from the cell's pressure. The strain energy is roughly what that swelling would take off the solution energy, and hasn't been taken off. A route's highest saddle includes the making of any vacancy, and so is its activation energy in equilibrium, along its easiest direction. Routes and sites that aren't listed aren't compared, and may be lower.", "known_errors": "These solution energies haven't been checked against measurements. Interstitials' barriers in compounds haven't been checked against measurements. In compounds, activation energies were on average 51% off the measured ones, and 9 of 10 were too high. That misses our mark for the values. In tests, a final mesh 1.6 times as dense moved 9 solution energies by 0.03 eV on average (0.9% of their size, and 0.06 eV at most). Cells of twice the size moved 15 solution energies by 0.05 eV on average (1.4% of their size, and 0.19 eV at most). VASP in our DFT code's place moved 9 solution energies by 0.01 eV on average (0.3% of their size, and 0.03 eV at most).", "doubts": ["Some of these results are doubtful; see the notes after them."], "host": {"name": "NbC", "structure": "rock salt", "space_group": "Fm-3m (225)", "r²SCAN lattice constants, Å": [4.482, 4.482, 4.482], "r²SCAN bulk modulus, GPa": 311, "supercell": "128 sites, at least 12.68 Å from their images", "formation energy, eV per atom": {"r²SCAN": -0.69, "PBEsol": -0.63, "RPBE": -0.61, "optB86b-vdW": -0.65}, "r²SCAN mean Bader charges, e": {"Nb": 1.85, "C": -1.85}, "r²SCAN chemical potentials, in eV from the pure elements'": {"Nb-rich (where C vacancies cost nothing)": {"Nb": -1.32, "C": -0.06}, "C-rich": {"Nb": -1.38, "C": 0.0}}}, "sites": {"on the Nb site": {"solution energy, eV": {"against pure Nb": {"r²SCAN": 3.2, "PBEsol": 3.27, "RPBE": 3.12, "optB86b-vdW": 3.22}, "Nb-rich (where C vacancies cost nothing)": {"r²SCAN": 1.88, "optB86b-vdW": 2.04}, "C-rich": {"r²SCAN": 1.82, "optB86b-vdW": 1.92}}, "agreement": "r²SCAN, PBEsol, RPBE and optB86b-vdW put its value against pure Nb from 3.12 to 3.27 eV, a spread of 5% of r²SCAN's value.", "in r²SCAN": {"guest's nearest atoms' distances, Å": {"C": [2.19, 2.19, 2.21, 2.28, 2.29, 2.3]}, "guest's Bader charge, e": 0.72, "guest's Bader volume, Å³": 12.8, "guest's moment, μB": 0.0, "relaxation volume, Å³": -2.3, "those distances in the perfect crystal, Å": {"C": [2.24, 2.24, 2.24, 2.24, 2.24, 2.24]}, "guest's distance from the site, Å": 0.12, "largest move of a host atom, Å": 0.06, "strain energy of the fixed cell, eV": 0.0, "atoms around the guest (x y z from it, Å)": "C 0.07 2.18 -0.05; C -2.19 -0.09 -0.05; C 0.07 -0.09 2.20; C 0.07 -0.08 -2.27; C 2.29 -0.09 -0.05; C 0.07 -2.30 -0.05; Nb -2.14 2.14 -0.06; Nb 0.09 2.13 2.16; Nb -2.13 -0.09 2.17; Nb 0.05 2.14 -2.28; Nb 2.29 2.14 -0.05; Nb -2.17 -0.08 -2.28; Nb 2.28 -0.09 2.17; Nb -2.16 -2.32 -0.04; Nb 0.05 -2.33 2.19; Nb 0.09 -2.32 -2.29; Nb 2.33 -0.08 -2.30; Nb 2.32 -2.33 -0.05"}}, "on the C site": {"solution energy, eV": {"against pure C": {"r²SCAN": 4.85, "PBEsol": 4.95, "RPBE": 4.76, "optB86b-vdW": 4.87}, "Nb-rich (where C vacancies cost nothing)": {"r²SCAN": 4.79, "optB86b-vdW": 4.74}, "C-rich": {"r²SCAN": 4.85, "optB86b-vdW": 4.87}}, "agreement": "r²SCAN, PBEsol, RPBE and optB86b-vdW put its value against pure C from 4.76 to 4.95 eV, a spread of 4% of r²SCAN's value.", "in r²SCAN": {"guest's nearest atoms' distances, Å": {"Nb": [2.43, 2.43, 2.43, 2.43, 2.43, 2.43]}, "guest's Bader charge, e": -1.2, "guest's Bader volume, Å³": 17.0, "guest's moment, μB": 0.0, "relaxation volume, Å³": 12.2, "those distances in the perfect crystal, Å": {"Nb": [2.24, 2.24, 2.24, 2.24, 2.24, 2.24]}, "guest's distance from the site, Å": 0.0, "largest move of a host atom, Å": 0.19, "strain energy of the fixed cell, eV": 0.1, "atoms around the guest (x y z from it, Å)": "Nb 0.00 -2.43 0.00; Nb -0.01 0.00 2.43; Nb 2.43 0.00 -0.01; Nb -0.01 2.43 -0.01; Nb 0.00 0.01 -2.43; Nb -2.43 0.01 0.00; C 2.26 0.00 2.26; C -2.26 -2.26 0.00; C 0.00 2.26 2.26; C 2.26 2.26 0.00; C 0.00 -2.26 -2.26; C 0.00 -2.26 2.26; C -2.26 0.00 -2.26; C -2.26 0.00 2.26; C 2.26 -2.26 0.00; C 2.26 0.00 -2.26; C -2.26 2.26 0.00; C 0.00 2.26 -2.27"}}, "added, as an interstitial": {"solution energy, eV": {"r²SCAN": 7.62, "PBEsol": 7.98, "RPBE": 7.51, "optB86b-vdW": 7.84}, "agreement": "r²SCAN, PBEsol, RPBE and optB86b-vdW put it from 7.51 to 7.98 eV, a spread of 6% of r²SCAN's value.", "in r²SCAN": {"form": "The guest lies off the sites, 1.49 Å from the nearest. Empty or shared site: Nb (1.5 Å from the guest). An atom of Nb (2.2 Å from the guest) lies off the sites, 2.04 Å from an atom of C.", "guest's nearest atoms' distances, Å": {"C": [1.99, 1.99, 1.99, 2.35], "Nb": [2.2, 2.47, 2.47, 2.47]}, "guest's Bader charge, e": 0.06, "guest's Bader volume, Å³": 12.1, "guest's moment, μB": 0.0, "relaxation volume, Å³": 23.5, "atoms around the guest (x y z from it, Å)": "C -1.55 0.88 0.88; C 0.88 0.88 -1.55; C 0.88 -1.55 0.88; Nb 1.27 1.27 1.27; C -1.36 -1.36 -1.36; Nb -1.59 1.02 -1.59; Nb -1.59 -1.59 1.02; Nb 1.02 -1.59 -1.59; C 0.89 3.24 0.89; C 0.89 0.89 3.24; C 3.24 0.89 0.89", "strain energy of the fixed cell, eV": 0.37}}}, "compared": {"Nb-rich (where C vacancies cost nothing)": {"lowest of these sites": {"r²SCAN": "Nb site", "optB86b-vdW": "Nb site"}, "each route's highest saddle over the guest on its lowest site, eV": {"as an interstitial": {"r²SCAN": 6.85, "optB86b-vdW": 6.82}, "by Nb vacancies": {"r²SCAN": 7.14, "optB86b-vdW": 7.73}, "by C vacancies": {"r²SCAN": 5.36, "optB86b-vdW": 5.09}}, "lowest of these routes": {"r²SCAN": "by C vacancies", "optB86b-vdW": "by C vacancies"}}, "C-rich": {"lowest of these sites": {"r²SCAN": "Nb site", "optB86b-vdW": "Nb site"}, "each route's highest saddle over the guest on its lowest site, eV": {"as an interstitial": {"r²SCAN": 6.91, "optB86b-vdW": 6.94}, "by Nb vacancies": {"r²SCAN": 7.08, "optB86b-vdW": 7.61}, "by C vacancies": {"r²SCAN": 5.54, "optB86b-vdW": 5.47}}, "lowest of these routes": {"r²SCAN": "by C vacancies", "optB86b-vdW": "by C vacancies"}}}, "notes_on_the_results": {"doubts": ["In PBEsol and RPBE, unlike r²SCAN, this ideal crystal would gain by forming vacancies or its elements at any chemical potentials, so they have no values at the limits. In PBEsol that may come only from a slight distortion of the perfect supercell.", "The route as an interstitial has doubts, which its own record lists.", "The route by Nb vacancies has doubts, which its own record lists.", "The route by C vacancies has doubts, which its own record lists."]}, "run_times": ["r²SCAN relaxation of the perfect supercell, in our DFT code (128 atoms): 99 s on 16 vCPUs (AMD EPYC).", "r²SCAN single points at the full cutoff, on the fine mesh with a search for lower electronic states, and on the coarse mesh, in our DFT code, 5 runs (128 to 129 atoms): 531 to 880 s each on 16 vCPUs (AMD EPYC).", "single points in PBEsol, RPBE, optB86b-vdW, in our DFT code, 4 runs (128 to 129 atoms): 107 to 481 s each on 8 vCPUs (AMD EPYC, Intel Xeon).", "relaxations of a reference crystal or molecule in each functional, in our DFT code, 8 runs (1 to 8 atoms): 4 to 13 s each on 8 vCPUs (AMD EPYC).", "a search for single sites' forms with the learned potential PET-OMat-S 1.0, which only proposes structures, 2 runs (128 atoms): 68 to 72 s each on 4 vCPUs (AMD EPYC).", "r²SCAN relaxations of one site, in our DFT code, 2 runs (128 atoms): 334 to 391 s each on 8 vCPUs (Intel Xeon).", "a search for forms and paths with the learned potential PET-OMat-S 1.0, which only proposes structures (129 atoms): 710 s on 8 vCPUs (AMD EPYC).", "a stretch of the search for the lowest path, which is many r²SCAN relaxations and elastic bands, in our DFT code, 2 runs (129 atoms): 3 to 3,150 s each on 16 vCPUs (AMD EPYC).", "single points in HSE06, in our DFT code (129 atoms): 51 s on one H200."]}